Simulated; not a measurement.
{"formula": "Sc6IrSn2", "space_group": "P-62m", "property": "Mössbauer parameters", "of": {"nucleus": "193Ir"}, "method": {"name": "r²SCAN", "program": "dft", "known_error": "These runs use the DFT code's usual PAW data, as the ground state did."}, "notes": ["The hyperfine field rests on the calculated magnetic order, leaves out its orbital and dipolar parts, which can be as large, and isn't given as a value. It has hardly been tested at this nucleus, and may be several times off.", "Spin–orbit coupling is left out, which can move the gradients at and beside Ir and Sn. In our tests it moved some heavy elements' by next to nothing, and Bi's in Bi₂Se₃ by over half.", "The gradients are those of the magnetic state, whose order, uneven filling of the orbitals or slight distortion can give a site a gradient or an asymmetry that the structure's symmetry forbids."], "caution": "The crystal's structure or ground state is in some doubt; see the notes after the results.", "values": {"sites": {"Ir": {"isomer_shift_mm_per_s": 2.54, "quadrupole_splitting_mm_per_s": 5.18, "Vzz_1e21_V_per_m2": 33.6, "asymmetry": 0, "Vzz_axis": "along c", "contact_hyperfine_field_T": null}}}, "structure": {"cell": {"a": 7.821, "c": 3.836}, "sites": [["Sc", "3f", 0.392, 0, 0], ["Sc", "3g", 0.7588, 0, 0.5], ["Ir", "1a", 0, 0, 0], ["Sn", "2d", "1/3", "2/3", 0.5]], "relaxed_in": "r²SCAN", "starting_structure": "a calculated one from the Alexandria database"}, "ground_state": {"method": "r²SCAN", "program": "dft", "energy_above_hull_meV_per_atom": 37, "magnetic_order": "ferromagnetic"}, "notes_on_the_results": {"notes": ["The parameters are for atoms at rest. Velocities are for the γ ray of 73 keV. The splitting has the sign of eQVzz, for the ground level's tabulated quadrupole moment Q of +751 mb (Stone, IAEA, INDC(NDS)-0833, 2021).", "At Ir the calculation gives a contact hyperfine field of +3.6 T, counted as positive along the crystal's net spin moment.", "By Löwdin's projections in the DFT code, Ir's d orbitals hold 8.10 electrons, and dxy + dx²−y² − (dxz + dyz)/2 − dz² is −0.02, with z along the axis of Vzz. These counts move charge from anions to cations, so they compare only between sites with like neighbours, and to about 0.03 electron. A positive imbalance makes Vzz more positive, but uneven p orbitals, which aren't counted, often outweigh it.", "The isomer shift is against Ir metal, from the density at the nucleus by a straight line that is fitted to the measured shifts of 7 sites. So few sites make the known error itself unsure, and five of them are complex ions, which we calculated in salts of our own choice.", "The remaining notes are on the crystal's structure and ground state.", "DFT often gives a metal weak moments that the real one lacks, so this one's may not be real."]}, "run_times": {"this_property": ["r²SCAN single point with electric field gradients (9 atoms, 2,541 k-points, spin-polarised): 3.3 min on 16 vCPUs (Intel Xeon).", "r²SCAN single point with electric field gradients on a coarser k-mesh as a check (9 atoms, 1,088 k-points, spin-polarised): 3.0 min on 4 vCPUs (Intel Xeon).", "r²SCAN single point (9 atoms, 624 k-points, spin-polarised): 2.1 min on 4 vCPUs (AMD EPYC).", "Together these used 74 vCPU-minutes."]}}